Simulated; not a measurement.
{"formula": "La2InGaSe5", "space_group": "Cmc2_1", "property": "refractive index and optical absorption", "method": {"name": "r²SCAN+rVV10 by independent particles, moved to HSE06's gap, without excitons, local fields, phonons or spin–orbit coupling", "program": "dft", "known_error": "In our tests on 54 crystals with direct gaps over 1.2 eV, it missed the refractive index measured below the gap by 3% on average, while Abbe numbers were about a quarter too high, and absorption near the edge was often only half the measured."}, "notes": ["r²SCAN+rVV10 misplaces the f levels of La, so the transitions from or to them are unreliable."], "caution": "Some of these results are doubtful; see the notes after them.", "structure": {"cell": {"a": 4.035, "b": 21.057, "c": 11.903}, "sites": [["La", "4a", 0, 0.0896, 0], ["La", "4a", 0, 0.1198, 0.3717], ["In", "4a", 0, 0.2229, 0.6643], ["Ga", "4a", 0, 0.4365, 0.2388], ["Se", "4a", 0, 0.048, 0.6239], ["Se", "4a", 0, 0.3, 0.9764], ["Se", "4a", 0, 0.3425, 0.3497], ["Se", "4a", 0, 0.3756, 0.6737], ["Se", "4a", 0, 0.4919, 0.8998]], "relaxed_in": "r²SCAN+rVV10", "starting_structure": "a calculated one from the Alexandria database"}, "values": {"refractive_index_at_long_wavelengths": 2.92, "electronic_permittivity": 8.51, "refractive_index_at_589_nm": 3.24, "refractive_index_at_589_nm_by_polarisation": {"along a": 3.36, "along b": 3.17, "along c": 3.18}, "birefringence_at_long_wavelengths": 0.191, "birefringence_at_589_nm": 0.195, "abbe_number": null, "onset_of_direct_absorption_at_1_per_μm_eV": 1.2, "onset_above_band_gap_eV": 0.3, "onset_of_direct_absorption_at_10_per_μm_eV": 2.36, "direct_absorption_at_589_nm_per_μm": 4.4, "efficiency_of_an_ideal_solar_cell_0.5_μm_thick_by_direct_absorption_percent": 23.1}, "ground_state": {"method": "r²SCAN+rVV10", "program": "dft", "energy_above_hull_meV_per_atom": 115, "magnetic_order": "none"}, "notes_on_the_results": {"notes": ["Every transition is moved up by 0.37 eV, which makes the least direct gap 1.00 eV, as in HSE06. The band gap in HSE06 is 0.91 eV, and without phonons nothing is absorbed between the two.", "The transition across r²SCAN+rVV10's least direct gap, at Γ, is weak: its Kane energy 2|p|²/m is 0.06 eV, as a mean over polarisations (0.00 along a, 0.19 along b and 0.00 along c). The first transition at that point whose mean Kane energy is 1 eV or more lies 1.28 eV higher.", "Some polarisation reaches 1 per μm at 1.10 eV, and at 1.41 eV all of them do, a spread of 0.31 eV. By axis, it is first reached at 1.35 eV along a, 1.10 eV along b and 1.19 eV along c.", "Up to 8 eV, the mean ε₂, smoothed by 0.1 eV, has a peak of 12 at 4.2 eV.", "Light of 589 nm lies above the direct gap, so the index there is the real part of a complex one, which we haven't tested and which can change fast with the wavelength. The mean index rises by 0.2072 from 656 to 486 nm, for an Abbe number of 10.8, which doesn't count, since the crystal absorbs at or near those wavelengths.", "Sunlight (AM1.5G) offers 52.1 mA/cm² above the band gap of 0.91 eV, of which a film 500 nm thick on a mirror, with no reflection at its front, absorbs 40.9 by direct transitions. With only the radiative loss of a perfect absorber with that gap, a film's efficiency would be 23.1%.", "The onsets share the error of HSE06's gap. In our tests on 27 semiconductors to which it gave under 1 eV, HSE06 missed the measured gap by 0.2 eV on average.", "The remaining notes are on the crystal's structure and ground state.", "At its size, the gap in r²SCAN+rVV10 is typically 20 to 40% too narrow, by our tests, and can be under half the real one."]}, "run_times": {"this_property": ["HSE06 single point with band energies (18 atoms, 60 k-points, bands at 4 k-points): 69 s on 32 vCPUs (AMD EPYC).", "r²SCAN+rVV10 single point with independent-particle optics (18 atoms, 81 k-points, 266 bands, k·p interpolation between the k-points): 77 s on 16 vCPUs (AMD EPYC).", "r²SCAN+rVV10 single point with independent-particle optics (18 atoms, 81 k-points, 1 k-point for the optics, 76 empty bands): 36 s on 16 vCPUs (AMD EPYC).", "Together these used 67 vCPU-minutes."]}}